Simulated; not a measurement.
{"formula": "Sr3SnN", "space_group": "Pm-3m", "property": "optical response and colour of a metal", "method": {"name": "r²SCAN+rVV10", "program": "dft", "known_error": "In our tests on 21 metals, its reflectance near 633 nm missed the measured one by 4 percentage points in the median, but by 19 to 28 in copper, TiN and AuAl₂, and in an earlier test by 38 in VN."}, "notes": ["The spectrum is that of independent particles, without local fields or spin–orbit coupling. The free electrons' damping isn't calculated, but taken as 0.1 eV. The transitions between bands are smeared by 0.1 eV, and their lifetimes, which would smooth peaks and dips, are left out.", "A reflectance is a flat surface's at normal incidence, and the colour is that of its mirror reflection in daylight. They and ε are means over polarisations. The film is free-standing and has that mean ε, and the sunlight is AM1.5G. The sphere is far smaller than the wavelength, and a value for a range is a mean over photon energy. The dip is the lowest clear local minimum from 390 to 750 nm, and its place is only rough.", "These are the figures of the magnetic order that is given, and can change much with that order. The plasma energy and colour can be far off if the moments are false.", "The lowest plasmon is taken as the first energy at which ε₁ rises through zero with an ε₂ under 2, or under 5 if that zero is sharp. The strongest peak of energy loss can lie far higher."], "caution": "The crystal's structure or ground state is in some doubt; see the notes after the results.", "structure": {"cell": {"a": 5.212}, "sites": [["Sr", "3c", 0, 0.5, 0.5], ["Sn", "1a", 0, 0, 0], ["N", "1b", 0.5, 0.5, 0.5]], "relaxed_in": "r²SCAN+rVV10", "starting_structure": "a calculated one, made by putting other elements into a structure from the Materials Project or the Crystallography Open Database and relaxing it with the learned potential PET-OMat"}, "values": {"unscreened_plasma_energy_of_free_electrons_eV": 2.49, "lowest_plasmon_eV": 7.01, "interband_onset_eV": null, "reflectance_percent": {"450 nm": 26, "550 nm": 20, "633 nm": 13, "650 nm": 12}, "permittivity_at_633_nm": {"ε1": 4.3, "ε2": 1.3}, "dip_in_reflectance": {"wavelength_nm": 710, "reflectance_percent": 7}, "interband_ε2": {"0.5 eV": 17, "0.75 eV": 18, "1 eV": 9.0, "1.25 eV": 4.4, "1.5 eV": 3.9, "2 eV": 1.3, "3 eV": 5.1, "5 eV": 4.3}, "colour_CIELAB": {"L*": 51, "a*": -5, "b*": -11, "C*": 12}, "sunlight_absorbed_by_an_opaque_piece_percent": 69, "daylight_through_a_10_nm_film_percent": 75, "absorption_of_a_small_sphere_in_water_um2_per_um3": {"400 to 700 nm": 7.1, "700 to 1350 nm": 18}, "mean_interband_ε2_from_800_to_2500_nm": 10}, "ground_state": {"method": "r²SCAN+rVV10", "program": "dft", "energy_above_hull_meV_per_atom": 10, "magnetic_order": "ferromagnetic", "kind_of_order_is_decided_in_this_method": false}, "notes_on_the_results": {"notes": ["The mean ε₁ first rises through zero at 1.40 eV, but with an ε₂ of 4.5 that is too damped to count as a plasmon. With such a loss a zero counts only if its width is under a fifth of its energy, and this one's width is more than that energy. The lowest zero that is sharp, or has little loss, is the plasmon at 7.01 eV.", "Up to 8 eV, the mean ε₂ of the transitions between bands has local peaks of 19 at 0.6 eV, 15 at 3.9 eV, 4.1 at 6.2 eV and 3.2 at 7.7 eV. It is already over 1 at 0.3 eV, the lowest energy that is looked at, so no onset is given. A clear window, in which it stays under 1 just above the plasmon, is looked for only where the plasmon lies under 5 eV.", "Between 0.5 and 5 eV, a small sphere of it in water absorbs with its most prominent peak at 1.23 eV, where its cross-section for each volume is 25 μm² per μm³ and ε is −2.0 + 4.8i. By 5 eV that cross-section has risen further, to 96. The sphere's plasmon needs ε₁ near −3.5 and a small ε₂.", "The remaining notes are on the crystal's structure and ground state.", "The magnetic order is undecided, since the lowest states are too close to rank with confidence. DFT often gives a metal weak moments that the real one lacks, so this one's may not be real.", "The moments vanish in a run with spin–orbit coupling, so the magnetic order that is given may exist only without it."]}, "run_times": {"this_property": ["r²SCAN+rVV10 single point with independent-particle optics (5 atoms, 686 k-points, 55 empty bands, spin-polarised): 4.3 min on 4 vCPUs (AMD EPYC)."]}}